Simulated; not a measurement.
{"formula": "Ba4SrTe5", "space_group": "R-3m", "property": "Seebeck coefficient against doping and temperature", "of": {"carriers": "electrons"}, "method": {"name": "Boltzmann equation at a constant relaxation time, on r²SCAN's bands with spin–orbit coupling and without rVV10", "program": "The DFT code and BoltzTraP2 26.3.1", "known_error": "In our only tests with gaps over 1 eV in r²SCAN, on three oxides and TiCoSb, whose gaps reach 2.2 eV, it fell short of all 14 measured coefficients, typically by a third. Our checks add no k-points between the lines that a note describes, so a value can occasionally be off by several times what they show, above all where many bands cross near an edge, as in a supercell."}, "notes": ["Each mass is that of one parabolic band with as many electrons and the same conductivity or Seebeck coefficient.", "The values without an axis are for grains of all orientations side by side.", "While one sign of carrier conducts, the coefficient depends on how the relaxation time changes with energy, and not on its length. The second set of values has scattering in proportion to the density of states, which in doped crystals missed measurements by more, nearly always falling short, and sometimes had the wrong sign.", "Doping only moves the Fermi level in the static crystal's bands, which is crude at 10²¹ per cm³. Phonon drag and polarons are left out, and whether the crystal can be so doped or so heated isn't calculated.", "The remaining notes are on the crystal's structure and ground state.", "The gap in r²SCAN+rVV10 is typically 20 to 30% too narrow, by our tests.", "With spin–orbit coupling a gap in r²SCAN+rVV10 is usually too narrow, so it needn't be nearer the real one than the gap without."], "caution": "Some of these results are doubtful; see the notes after them.", "structure": {"cell": {"a": 4.91, "c": 60.21}, "sites": [["Ba", "6c", 0, 0, 0.2007], ["Ba", "6c", 0, 0, 0.398], ["Sr", "3a", 0, 0, 0], ["Te", "3b", 0, 0, 0.5], ["Te", "6c", 0, 0, 0.0987], ["Te", "6c", 0, 0, 0.3026]], "relaxed_in": "r²SCAN+rVV10", "starting_structure": "a guess, made by putting other elements into another crystal's structure, and relaxing or resizing it with learned potentials"}, "values": {"net_doping_per_cm3": [1e+18, 1e+19, 1e+20, 1e+21], "seebeck_coefficient_microvolt_per_K": {"300 K": [-488, -292, -118, -32], "600 K": [-572, -375, -185, -61], "900 K": [-623, -425, -232, -88]}, "seebeck_coefficient_with_scattering_by_density_of_states_microvolt_per_K": {"300 K": [-443, -249, -84, -16], "600 K": [-528, -331, -146, -34], "900 K": [-578, -381, -190, -53]}, "seebeck_coefficient_by_axis_microvolt_per_K": {"a": {"300 K": [-489, -294, -120, -29], "600 K": [-578, -381, -192, -58], "900 K": [-630, -433, -240, -85]}, "c": {"300 K": [-485, -289, -111, -44], "600 K": [-558, -360, -167, -73], "900 K": [-605, -407, -213, -98]}}, "conductivity_over_relaxation_time_1e18_per_ohm_m_s": {"300 K": [0.072, 0.72, 7.0, 51], "600 K": [0.067, 0.67, 6.5, 51], "900 K": [0.062, 0.62, 6.1, 52]}, "conductivity_over_relaxation_time_by_axis_1e18_per_ohm_m_s": {"a": {"300 K": [0.073, 0.73, 7.1, 61], "600 K": [0.07, 0.7, 6.9, 61], "900 K": [0.067, 0.67, 6.6, 60]}, "c": {"300 K": [0.07, 0.69, 6.6, 30], "600 K": [0.061, 0.61, 5.6, 33], "900 K": [0.052, 0.52, 4.9, 35]}}, "undoped_seebeck_coefficient_microvolt_per_K": {"900 K": -329}, "undoped_seebeck_coefficient_with_scattering_by_density_of_states_microvolt_per_K": {"900 K": -358}, "undoped_seebeck_coefficient_by_axis_microvolt_per_K": {"a": {"900 K": -340}, "c": {"900 K": -303}}, "undoped_conductivity_over_relaxation_time_1e18_per_ohm_m_s": {"900 K": 0.00022}, "undoped_conductivity_over_relaxation_time_by_axis_1e18_per_ohm_m_s": {"a": {"900 K": 0.00024}, "c": {"900 K": 0.00019}}, "undoped_carriers_of_each_sign_per_cm3": {"900 K": 2300000000000000.0}, "fermi_level_above_the_conduction_band_bottom_eV": {"300 K": [-0.08, -0.02, 0.07, 0.36], "600 K": [-0.22, -0.1, 0.04, 0.35], "900 K": [-0.38, -0.2, 0.0, 0.34]}, "conductivity_mass_in_electron_masses": {"300 K": [0.39, 0.39, 0.4, 0.56], "600 K": [0.42, 0.42, 0.44, 0.55], "900 K": [0.45, 0.45, 0.47, 0.54]}, "seebeck_mass_in_electron_masses": {"300 K": [0.96, 0.96, 0.95, 1.1], "600 K": [0.92, 0.92, 0.9, 1.0], "900 K": [0.91, 0.91, 0.91, 1.0]}, "highest_power_factor_over_relaxation_time_1e10_W_per_m_K2_s": {"300 K": 9.8, "600 K": 23, "900 K": 40}, "doping_at_that_power_factor_per_cm3": {"300 K": 7e+19, "600 K": 1e+20, "900 K": 1e+21}, "seebeck_coefficient_at_that_power_factor_microvolt_per_K": {"300 K": -140, "600 K": -156, "900 K": -88}, "with_a_coefficient_of_at_least_100_microvolt_per_K": {"highest_power_factor_over_relaxation_time_1e10_W_per_m_K2_s": {"900 K": 39}, "doping_at_that_power_factor_per_cm3": {"900 K": 7e+20}, "seebeck_coefficient_at_that_power_factor_microvolt_per_K": {"900 K": -100}}, "gap_of_these_bands_eV": 1.7}, "ground_state": {"method": "r²SCAN+rVV10", "program": "dft", "energy_above_hull_meV_per_atom": 5, "magnetic_order": "none"}, "notes_on_the_results": {"notes": ["The bands have a gap of 1.70 eV, against a gap of 1.95 eV without spin–orbit coupling.", "The sums count the calculated bands' states within 1.2 eV of the band edges, with BoltzTraP2's limit on the Fermi function's argument (fd._FD_XMAX) set to 60. For the second set, our script finds the mean squared velocity at each energy in bins of 0.005 meV, on up to eight randomly shifted k-meshes.", "BoltzTraP2 interpolated the bands from 995 k-points that symmetry leaves distinct, and misses further points near the edges by about 2 meV. The crystal's lattice planes lie up to 20.1 Å apart, so each k-point near a band edge was put on a line of 16 across the zone, at right angles to those planes. As a check, the sums were repeated with lines of half as many, and with a Fourier series that is smoother from one line to the next, each time with other random shifts. That changes the given tables of Seebeck coefficients and conductivities by 5% or less, with a coefficient's size taken as at least 86 μV/K and at most 500.", "The undoped values hang on the gap, and the coefficient above all on the assumption that electrons and holes have the same relaxation time. At 900 K they hold only for a perfect crystal, since a real one's defects can outnumber so few carriers. At 300 and 600 K so few carriers cross the gap that they aren't given.", "The highest power factor is sought among the dopings of 10¹⁷ to 10²¹ per cm³ that give the coefficient the carriers' own sign, and leave the Fermi level within 0.5 eV of the gap. At 900 K it is still rising at one of those limits. At 900 K its coefficient is under 100 μV/K in size, so the carriers' own conduction of heat would leave a poor thermoelectric.", "The remaining notes are on the crystal's structure and ground state.", "Learned potentials relaxed some other structures of this formula and put them higher, and DFT didn't calculate them, so one may still be lower."]}, "run_times": {"this_property": ["r²SCAN single point, 2 runs (10 atoms): 7 s (25 k-points) and 14 s (121 k-points) on 4 vCPUs (AMD EPYC).", "r²SCAN single point with band energies, 3 runs (10 atoms, 25 k-points): from 11 s (bands at 21 k-points) to 21 s (bands at 37 k-points) on 4 vCPUs (AMD EPYC), summing to 53 s.", "r²SCAN+SOC single point with band energies, 3 runs (10 atoms, 25 k-points): from 15 s (bands at 16 k-points) to 1.8 min (bands at 97 k-points) on 16 vCPUs, summing to 2.6 min.", "r²SCAN+SOC single point with band energies, 4 runs (10 atoms, 25 k-points): from 89 s to 2.8 min (both of those: bands at 211 k-points) on 16 vCPUs (Intel Xeon), summing to 7.8 min.", "BoltzTraP2, band interpolation and Boltzmann transport, 3 runs (10 atoms, 14 bands): from 12 s (503 irreducible k-points) to 46 s (995 irreducible k-points) on 4 vCPUs (AMD EPYC), summing to 93 s.", "Together these used 3.0 vCPU-hours."]}}